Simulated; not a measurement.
{"formula": "RbK2PuBr6", "space_group": "P2_1/c", "property": "magnetic ordering temperature, exchange couplings and magnons", "method": {"name": "r²SCAN+U (U = 1 eV on Pu) fit to collinear orders' energies, with a classical Monte Carlo", "program": "The DFT code and UppASD 6.0.2", "known_error": "Our tests had too few crystals with such spins to give its error."}, "notes": ["These values belong to the calculated collinear order, which may well not be the real one, and another order would have others.", "The couplings are from the energies of collinear orders, with the relaxed crystal held. 13 runs were made, in cells of up to 40 atoms. The k-meshes have 8 to 12 points.", "The remaining notes are on the crystal's structure and ground state.", "With spin–orbit coupling a gap in r²SCAN+U is usually too narrow, so it needn't be nearer the real one than the gap without.", "r²SCAN+U can choose the wrong magnetic order, or give one to a crystal that really has none."], "caution": "Some of these results are doubtful; see the notes after them.", "structure": {"cell": {"a": 7.879, "b": 8.643, "c": 14.196, "beta": 127.1}, "sites": [["Rb", "2a", 0, 0, 0], ["K", "4e", 0.2634, 0.08, 0.7329], ["Pu", "2d", 0.5, 0, 0.5], ["Br", "4e", 0.1204, 0.0805, 0.2701], ["Br", "4e", 0.2513, 0.6677, 0.0517], ["Br", "4e", 0.4361, 0.2231, 0.0932]], "relaxed_in": "r²SCAN+U (U = 1 eV on Pu)", "starting_structure": "a calculated one from the Alexandria database"}, "values": {"curie_temperature_K": null}, "ground_state": {"method": "r²SCAN+U", "program": "dft", "energy_above_hull_meV_per_atom": 25, "magnetic_order": "ferromagnetic", "kind_of_order_is_decided_in_this_method": false}, "notes_on_the_results": {"notes": ["The fit is too poor for any of the figures below to be given as a value. Such a misfit comes from couplings of more than two spins, from orbitals that are filled differently in different orders, or from longer couplings than could be fitted.", "They are fitted to E = −Σ J e·e over pairs of unit vectors, so a positive J favours parallel spins. There are 4 couplings, out to 8.6 Å, which take in those of longer bonds. Of the couplings, 2 are too small to tell from none, and taken as none. The fit misses the energies by 0.00 meV per spin, where those energies span 0.04 meV per spin. The spins are Pu 5.0 μB, by the orders' net moments. Spin–orbit coupling is left out, and the functional describes the f moments of Pu badly, so what follows may be far from the truth.", "No coupling reaches 0.01 meV, so its spins are as good as free, and there are no values.", "The remaining notes are on the crystal's structure and ground state.", "The ground state's moments on plutonium are the spins alone, without the orbital moments that spin–orbit coupling brings. The real moments on plutonium, and their order, may be quite different, or they may vanish.", "The magnetic order is undecided, since the lowest states are too close to rank with confidence."]}, "run_times": {"this_property": ["r²SCAN+U single point, 12 runs (spin-polarised): from 28 s (20 atoms, 12 k-points) to 2.5 min (40 atoms, 8 k-points) on 16 vCPUs, summing to 16 min.", "r²SCAN+U single point (20 atoms, 12 k-points, spin-polarised): 99 s on 4 vCPUs (Intel Xeon).", "Together these used 4.4 vCPU-hours."]}}